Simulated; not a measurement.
{"formula": "Sb2Te3", "space_group": "R-3m", "property": "point defect", "of": {"defect": "Zr on Sb's site"}, "method": {"name": "r²SCAN+rVV10 supercell at one k-point, searched from several starting structures in PBEsol, corrected for its size, and set against HSE06's band edges, with the energies of the states that are stable or nearly so from a larger supercell of 95 atoms", "program": "VASP 6.6.1, with our DFT code for the band edges and the permittivity, and pydefect 0.10.1 for the correction", "known_error": "Twenty donors' levels were 0.15 eV from measured ones on average, but the seven deeper than 0.1 eV were 0.4 off and the worst 1.4; formation energies were 0.5 eV off for Schottky and Frenkel pairs, nearly all in halides, and a like calculation of neutral oxygen vacancies was 0.8 eV off; those tests had no larger supercell."}, "notes": ["Where Zr has a partly filled d or f shell, its levels are less sure, since r²SCAN misplaces such a shell.", "A DX centre isn't ruled out, since the search has missed that deep state of charge −1 in other such donors. Only the nearest neighbours are listed, so longer bonds may be left out.", "The remaining notes are on the crystal's structure and ground state.", "The ground state's two gaps alone don't show whether spin–orbit coupling has inverted the bands.", "Without spin–orbit coupling, a narrow gap in r²SCAN+rVV10 of a compound of Sb, Te, Hg or Tl can be too wide as well as too narrow.", "With spin–orbit coupling a gap in r²SCAN+rVV10 is usually too narrow, unless the bands are inverted, so it needn't be nearer the real one than the gap without."], "caution": "The crystal's structure or ground state is in some doubt; see the notes after the results.", "structure": {"cell": {"a": 4.284, "c": 30.999}, "sites": [["Sb", "6c", 0, 0, 0.3971], ["Te", "3a", 0, 0, 0], ["Te", "6c", 0, 0, 0.2148]], "relaxed_in": "r²SCAN+rVV10", "starting_structure": "a measured one from the Crystallography Open Database"}, "values": {"host_band_gap_eV": 0.43, "stable_charges": [1, 0], "transition_levels": [{"charges": "+1/0", "above_valence_band_eV": 0.43, "below_conduction_band_eV": 0.0, "kind": "shallow donor"}], "formation_energy_with_fermi_level_at_valence_band_top_eV": {"+1": 0.13, "0": 0.56}, "formation_energy_with_fermi_level_in_mid_gap_eV": 0.34, "growth_for_these_energies": {"favours_the_defect": "most", "chemical_potentials_from_elements_at_0_K_eV": {"Zr": -2.73, "Sb": 0.0}, "in_equilibrium_with": ["elemental Sb", "solid ZrTe₂ from the Materials Project"]}}, "ground_state": {"method": "r²SCAN+rVV10", "program": "our DFT code", "energy_above_hull_meV_per_atom": 0, "magnetic_order": "none"}, "notes_on_the_results": {"notes": ["Charges from +1 to −1 were calculated, in a supercell of 50 atoms whose images lie 11.3 Å apart. There, at one mean-value k-point, away from Γ, VASP relaxed eleven defect structures with PBEsol, and then, with r²SCAN+rVV10, the best at each charge that the defect held. A relaxation stops, often at its first step in the second functional, once it is predicted to gain under 4 meV more in the first or 8 meV in the second, and that gain is counted. One that runs out of steps may have up to 50 meV left. The size correction (after Kumagai and Oba) uses a static permittivity of 26 to over 200 by axis, from our DFT code's perturbation theory with r²SCAN. That functional gives this crystal a direct gap of only 0.31 eV, so the permittivity is a rough one, from a coarse k-mesh that avoids the points of high symmetry.", "Aligned by the mean electrostatic potential, HSE06's valence-band top lies 0.12 eV below r²SCAN+rVV10's, and its conduction-band bottom 0.04 eV above r²SCAN+rVV10's, whose gap is 0.28 eV with the supercell's settings. These values leave out spin–orbit coupling, which narrows the ground state's gap by 0.20 eV. Unless it is said below, a deep level stays put while those edges move, so its depth changes by that edge's shift.", "With r²SCAN+rVV10, VASP also relaxed the states that are stable or nearly so in a larger supercell, of 95 atoms whose images lie 14.9 Å apart, and corrected them likewise. That changed their energies by −0.14 eV at +1. The results include those changes, while the structures and any other state's energy are the first cell's. Counting from the valence-band top, the first cell alone gave (+1/0) shallow, under 0.01 eV from the conduction-band bottom by a hydrogen-like model. A still larger cell might move the formation energy by up to as much again, either way.", "The level (+1/0) is shallow: no deeper state of its electron was found by a search that began in PBEsol, and a hydrogen-like model with a calculated band mass of 0.27 free-electron masses binds it by under 0.01 eV.", "At a charge of +1, it has 6 Te at 2.95 Å, where Sb had 6 Te at 3.00 to 3.17 Å.", "The remaining notes are on the crystal's structure and ground state.", "Learned potentials relaxed some other structures of this formula and put them higher, and DFT didn't calculate them, so one may still be lower."]}, "run_times": {"this_property": ["Our DFT code, r²SCAN single point, 2 runs (5 atoms): 3 s (64 k-points) and 5 s (338 k-points) on 4 vCPUs (AMD EPYC 9R45).", "Our DFT code, r²SCAN single point with band energies (5 atoms, 169 k-points, bands at 88 k-points): 3 s on 16 vCPUs (Intel Xeon).", "Our DFT code, r²SCAN single point with band energies, 4 runs (5 atoms): from 3 s (121 k-points, bands at 4 k-points) to 5 s (169 k-points, bands at 23 k-points) on 4 vCPUs, summing to 16 s.", "Our DFT code, HSE06 single point with band energies (5 atoms, 100 k-points, bands at 8 k-points): 64 s on 16 vCPUs (AMD EPYC).", "Our DFT code, r²SCAN DFPT permittivity and Born charges with their ground state (5 atoms, 50 k-points): 73 s on 4 vCPUs (AMD EPYC).", "Our DFT code, r²SCAN DFPT Γ-point phonons with their ground state (5 atoms, 50 k-points): 2.5 min on 4 vCPUs (AMD EPYC).", "pydefect, finite-size charge corrections, 11 runs: 2 to 3 s each on 4 vCPUs (AMD EPYC), summing to 24 s.", "Its runs, timed or not, include those on the perfect crystal, and any on an element, but not those behind its hull of competing phases."]}}